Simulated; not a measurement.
{"material": "amorphous Si₈₆Ca₈B₆ oxynitride with 35% N", "family": "silicate glasses and oxynitrides", "design": {"base": "Si", "second": "B", "second_percent": 6, "third": "Ca", "third_percent": 8, "fourth": null, "fourth_percent": 0, "nitrogen": 35}, "nominal_atomic_percent": {"B": 2.3, "Ca": 3.07, "N": 21.58, "O": 40.08, "Si": 32.97}, "method": "One cell of this glass, which learned potentials quenched from the melt and DFT then relaxed. One cell's values scatter about the glass's. Springs kept the hot anions from pairing. So fast a quench leaves more disorder than a real glass has, and the composition may really crystallise or unmix. VASP then calculated the cells in r²SCAN+rVV10 at one k-point, without spin. A learned potential proposes how the ions follow a strain or a field, and directions in which it slides are pinned. That can leave one cell's modulus a fifth too high. The moduli are Voigt's averages, an upper bound. Neighbours are counted within 1.32 times the cation's usual distance to its three nearest anions, and their means are over the cations. The mean bond length averages each kind of bond's median. The formation energy is from the elements' crystals and molecules, with no correction. The electrons' responses are plain r²SCAN's. The spectrum is of independent electrons on a finer mesh, with the empty bands raised by HSE06's shift. Tauc's line is fitted where α is 30,000 to 200,000 per cm, and no gap is given where it ends well below the cells' lowest transitions. The index is at 633 nm, from ε∞ in a finite field, with that spectrum's dispersion.", "check_against_measurements": {"summary": "Against measurements on dense films and bulk glasses of oxides and oxynitrides, this method's mean error, and its root-mean-square error in a change, were: density 1% low and 5% (45 cases); Young's modulus 18% low and 21% (29 cases); index 1% high and 3% (34 cases); dielectric constant κ 3% low and 37% (76 cases); Tauc gap 13% low and 23% (31 cases, and 1 with no value). Over amorphous materials of all sorts, they were 1% high and 2% for 50 bond lengths, and 1% high and 13% for 53 coordination numbers. No formation energy or thermal conductivity was compared.", "properties": {"density": {"bar": "met", "least_change_taken_as_resolved": "12%"}, "Young's modulus": {"bar": "missed, with an error in a change of 21% (23% among films), against a bar of 11% and 64% for predicting no change", "least_change_taken_as_resolved": "26%"}, "refractive index": {"bar": "missed, with an error in a change of 4.1% among films, against a bar of 3.5% and 19% for predicting no change", "least_change_taken_as_resolved": "7%"}, "dielectric constant κ": {"bar": "missed, with an error in a change of 37% (45% among films), against a bar of 15% and 90% for predicting no change", "least_change_taken_as_resolved": "45%"}, "Tauc gap": {"bar": "missed, with an error in a change of 23%, against a bar of 9% and 39% for predicting no change", "least_change_taken_as_resolved": "26%"}, "mean bond length": {"bar": "missed, with an error in a change of 2.7% among films, against a bar of 2% and 22% for predicting no change", "least_change_taken_as_resolved": "4%"}, "mean coordination number": {"bar": "missed, with an error in a change of 13% (15% among films), against a bar of 10% and 69% for predicting no change", "least_change_taken_as_resolved": "17%"}}}, "atoms_in_the_cell": {"B": 2, "Ca": 3, "N": 22, "O": 39, "Si": 33}, "density_g_per_cm3": 2.793, "youngs_modulus_gpa": 138.305, "mean_coordination": 4.132, "mean_bond_length_angstrom": 1.755, "formation_energy_ev_per_atom": -2.191, "static_dielectric_constant": 6.785, "refractive_index": 1.745, "tauc_gap_ev": 4.918, "bulk_modulus_gpa": 81.541, "shear_modulus_gpa": 56.808, "electronic_dielectric_constant": 2.983, "hse06_gap_between_levels_at_gamma_ev": 3.958, "failures": [], "structure_from_the_learned_potential": {"cubic_cell_side_angstrom": 10.614, "positions_angstrom": {"B": [[5.462, 2.513, 8.575], [5.851, 4.661, 0.11]], "Ca": [[2.87, 3.632, 9.941], [0.449, 7.566, 9.248], [10.056, 8.54, 2.062]], "N": [[8.733, 1.626, 10.411], [2.116, 0.291, 1.012], [2.381, 2.854, 7.805], [2.023, 7.523, 7.294], [1.479, 9.667, 5.733], [6.653, 2.709, 5.223], [0.747, 0.996, 9.298], [4.226, 9.718, 0.167], [3.31, 7.127, 4.51], [6.786, 0.275, 10.539], [8.0, 6.909, 1.444], [7.309, 1.794, 2.505], [5.303, 3.451, 3.002], [3.958, 9.457, 3.054], [6.42, 5.573, 9.67], [6.87, 2.096, 8.142], [4.893, 3.895, 7.931], [4.684, 1.833, 9.488], [1.638, 0.981, 3.508], [5.832, 7.655, 0.594], [0.666, 6.8, 5.387], [2.649, 2.999, 1.588]], "O": [[3.941, 2.932, 5.5], [0.23, 2.122, 1.224], [8.963, 5.495, 5.513], [8.055, 7.225, 7.115], [6.719, 3.765, 0.655], [9.739, 1.928, 4.068], [0.42, 1.675, 6.449], [8.988, 2.954, 6.457], [3.46, 5.152, 3.003], [10.479, 3.291, 9.338], [2.864, 5.135, 6.373], [6.794, 9.136, 7.516], [0.314, 4.056, 4.916], [5.476, 0.488, 4.279], [3.226, 7.519, 1.536], [4.293, 9.049, 7.499], [8.209, 7.891, 9.492], [4.731, 1.044, 1.517], [7.981, 4.423, 2.719], [7.278, 4.686, 7.216], [9.582, 5.506, 8.355], [10.158, 9.833, 3.989], [6.642, 9.004, 2.947], [5.242, 5.116, 5.074], [9.483, 5.017, 0.483], [3.642, 7.398, 9.512], [5.554, 8.58, 5.261], [10.009, 5.944, 3.065], [5.446, 6.707, 7.304], [5.689, 6.623, 3.096], [2.103, 9.426, 9.035], [1.132, 5.531, 9.861], [8.92, 10.608, 2.049], [4.57, 4.672, 0.616], [10.03, 8.559, 7.433], [8.595, 10.343, 8.442], [0.228, 9.209, 0.113], [1.456, 8.718, 3.121], [7.94, 0.292, 4.627]], "Si": [[6.817, 3.382, 2.237], [7.885, 0.905, 1.116], [8.338, 8.717, 7.969], [4.466, 6.002, 3.951], [4.212, 8.051, 0.289], [3.09, 8.376, 8.297], [7.415, 2.956, 6.754], [2.939, 8.098, 3.084], [5.865, 5.316, 8.051], [5.588, 8.318, 6.862], [6.529, 7.596, 2.136], [2.315, 6.565, 5.865], [3.905, 3.904, 2.059], [9.217, 0.45, 3.64], [10.338, 4.849, 9.699], [5.402, 9.525, 3.948], [5.114, 0.599, 10.554], [0.721, 8.377, 6.385], [3.453, 3.689, 6.873], [1.223, 10.143, 4.176], [8.613, 5.76, 7.055], [5.23, 3.519, 4.716], [7.727, 0.885, 9.188], [1.189, 1.792, 7.85], [6.818, 1.352, 4.147], [10.35, 1.981, 10.317], [1.363, 10.264, 10.239], [10.236, 2.661, 5.419], [10.352, 5.588, 4.675], [7.183, 7.009, 10.407], [1.67, 1.685, 1.996], [8.887, 5.501, 1.926], [3.638, 10.444, 1.636]]}}, "structure_relaxed_by_dft": {"cubic_cell_side_angstrom": 10.596, "positions_angstrom": {"B": [[5.454, 2.505, 8.559], [5.833, 4.644, 0.095]], "Ca": [[2.855, 3.63, 9.911], [0.452, 7.548, 9.235], [10.066, 8.521, 2.082]], "N": [[8.724, 1.608, 10.398], [2.11, 0.281, 1.043], [2.375, 2.813, 7.782], [2.015, 7.51, 7.289], [1.478, 9.685, 5.764], [6.648, 2.712, 5.213], [0.76, 0.993, 9.301], [4.209, 9.694, 0.163], [3.308, 7.115, 4.517], [6.771, 0.263, 10.508], [7.984, 6.883, 1.437], [7.296, 1.776, 2.498], [5.3, 3.453, 2.989], [3.974, 9.43, 3.048], [6.401, 5.561, 9.645], [6.868, 2.103, 8.126], [4.878, 3.889, 7.909], [4.673, 1.831, 9.469], [1.616, 1.012, 3.531], [5.82, 7.639, 0.597], [0.669, 6.798, 5.379], [2.639, 2.997, 1.573]], "O": [[3.931, 2.922, 5.472], [0.225, 2.127, 1.226], [8.933, 5.51, 5.463], [8.029, 7.236, 7.074], [6.702, 3.743, 0.639], [9.703, 1.949, 4.053], [0.394, 1.654, 6.432], [8.985, 2.989, 6.442], [3.447, 5.136, 3.021], [10.434, 3.279, 9.301], [2.852, 5.118, 6.379], [6.773, 9.139, 7.532], [0.328, 4.063, 4.91], [5.471, 0.488, 4.285], [3.207, 7.503, 1.542], [4.276, 9.047, 7.489], [8.203, 7.876, 9.473], [4.729, 1.039, 1.51], [7.989, 4.396, 2.708], [7.253, 4.69, 7.183], [9.558, 5.504, 8.307], [10.147, 9.822, 4.009], [6.655, 8.986, 2.952], [5.242, 5.107, 5.08], [9.457, 5.013, 0.457], [3.635, 7.37, 9.492], [5.568, 8.562, 5.257], [10.012, 5.936, 3.042], [5.427, 6.709, 7.294], [5.683, 6.604, 3.091], [2.091, 9.406, 9.031], [1.128, 5.508, 9.82], [8.914, 10.575, 2.049], [4.55, 4.664, 0.613], [10.015, 8.546, 7.426], [8.594, 10.34, 8.409], [0.236, 9.167, 0.129], [1.468, 8.729, 3.152], [7.935, 0.29, 4.635]], "Si": [[6.813, 3.368, 2.221], [7.871, 0.883, 1.11], [8.329, 8.711, 7.954], [4.463, 5.993, 3.96], [4.197, 8.026, 0.293], [3.08, 8.362, 8.291], [7.412, 2.962, 6.738], [2.941, 8.083, 3.094], [5.839, 5.311, 8.029], [5.577, 8.318, 6.858], [6.525, 7.58, 2.135], [2.313, 6.549, 5.866], [3.89, 3.904, 2.056], [9.207, 0.457, 3.636], [10.305, 4.836, 9.651], [5.41, 9.507, 3.947], [5.1, 0.587, 10.524], [0.721, 8.372, 6.379], [3.441, 3.662, 6.854], [1.224, 10.15, 4.203], [8.585, 5.767, 7.01], [5.223, 3.514, 4.699], [7.717, 0.89, 9.167], [1.203, 1.725, 7.815], [6.813, 1.35, 4.15], [10.333, 1.981, 10.298], [1.361, 10.242, 10.248], [10.226, 2.665, 5.403], [10.342, 5.589, 4.657], [7.166, 6.99, 10.381], [1.661, 1.693, 2.01], [8.881, 5.485, 1.91], [3.639, 10.418, 1.641]]}}, "run_times": ["melt and quench on the learned potential PET-MAD-S 1.6, 6 runs (99 to 102 atoms): 3,271 to 5,141 s each on 4 vCPUs (AMD EPYC, Intel Xeon).", "r²SCAN+rVV10 relaxation in VASP, 6 runs (99 to 102 atoms): 239 to 806 s each on 16 vCPUs (AMD EPYC, Intel Xeon).", "r²SCAN response to a field in VASP, 4 runs (99 to 102 atoms): 588 to 1,860 s each on 16 vCPUs (AMD EPYC, Intel Xeon).", "r²SCAN+rVV10 force constants in VASP, 4 runs (99 to 102 atoms): 359 to 675 s each on 16 vCPUs (AMD EPYC, Intel Xeon).", "r²SCAN+rVV10 elastic constants in VASP, 6 runs (99 to 102 atoms): 588 to 1,296 s each on 16 vCPUs (AMD EPYC, Intel Xeon).", "HSE06 levels in VASP, 4 runs (99 to 102 atoms): 110 to 130 s each on 16 vCPUs (AMD EPYC, Intel Xeon).", "r²SCAN optical spectrum in VASP, 4 runs (99 to 102 atoms): 362 to 762 s each on 16 vCPUs (AMD EPYC, Intel Xeon)."]}